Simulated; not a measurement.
{"formula": "Mg2Cd2Te3Se", "space_group": "C2", "property": "Seebeck coefficient against doping and temperature", "of": {"carriers": "holes"}, "method": {"name": "Boltzmann equation at a constant relaxation time, on r²SCAN's bands with spin–orbit coupling and without rVV10", "program": "The DFT code and BoltzTraP2 26.3.1"}, "notes": ["BoltzTraP2 interpolated the bands from 248 k-points that symmetry leaves distinct, and misses further points near the edges by about 1 meV.", "Each mass is that of one parabolic band with as many holes and the same conductivity or Seebeck coefficient.", "The values without an axis are for grains of all orientations side by side. In so low a symmetry the axes are the conductivity's principal ones, which are found anew at each doping and temperature.", "While one sign of carrier conducts, the coefficient depends on how the relaxation time changes with energy, and not on its length. The second set of values has scattering in proportion to the density of states, which in doped crystals missed measurements by more, nearly always falling short, and sometimes had the wrong sign.", "The highest power factor is sought among the dopings of 10¹⁷ to 10²¹ per cm³ that give the coefficient the carriers' own sign, and leave the Fermi level within 0.5 eV of the gap.", "Doping only moves the Fermi level in the static crystal's bands, which is crude at 10²¹ per cm³. Phonon drag and polarons are left out, and whether the crystal can be so doped or so heated isn't calculated.", "The remaining notes are on the crystal's structure and ground state.", "The gap in r²SCAN+rVV10 is typically 20 to 30% too narrow, by our tests.", "With spin–orbit coupling a gap in r²SCAN+rVV10 is usually too narrow, so it needn't be nearer the real one than the gap without."], "caution": "Some of these results are doubtful; see the notes after them.", "values": {"net_doping_per_cm3": [1e+18, 1e+19, 1e+20, 1e+21], "seebeck_coefficient_microvolt_per_K": {"300 K": [490, 300, 146, 48], "600 K": [617, 420, 234, 91], "900 K": [681, 483, 290, 122]}, "seebeck_coefficient_with_scattering_by_density_of_states_microvolt_per_K": {"300 K": [380, 195, 78, 17], "600 K": [517, 322, 151, 37], "900 K": [591, 394, 207, 58]}, "seebeck_coefficient_by_axis_microvolt_per_K": {"best conducting": {"300 K": [463, 274, 131, 46], "600 K": [598, 401, 220, 88], "900 K": [668, 471, 280, 119]}, "second": {"300 K": [505, 314, 150, 48], "600 K": [622, 424, 236, 89], "900 K": [682, 484, 290, 118]}, "third": {"300 K": [536, 343, 166, 52], "600 K": [641, 444, 251, 97], "900 K": [697, 499, 304, 127]}}, "conductivity_over_relaxation_time_1e18_per_ohm_m_s": {"300 K": [0.037, 0.36, 3.2, 26], "600 K": [0.031, 0.31, 2.9, 25], "900 K": [0.027, 0.27, 2.6, 22]}, "conductivity_over_relaxation_time_by_axis_1e18_per_ohm_m_s": {"best conducting": {"300 K": [0.056, 0.52, 4.0, 28], "600 K": [0.039, 0.38, 3.5, 26], "900 K": [0.032, 0.31, 3.0, 24]}, "second": {"300 K": [0.033, 0.33, 3.1, 26], "600 K": [0.03, 0.3, 2.9, 24], "900 K": [0.027, 0.26, 2.6, 22]}, "third": {"300 K": [0.022, 0.22, 2.4, 24], "600 K": [0.024, 0.24, 2.4, 23], "900 K": [0.023, 0.23, 2.3, 21]}}, "fermi_level_below_the_valence_band_top_eV": {"300 K": [-0.07, -0.01, 0.07, 0.26], "600 K": [-0.22, -0.1, 0.03, 0.24], "900 K": [-0.4, -0.22, -0.04, 0.21]}, "conductivity_mass_in_electron_masses": {"300 K": [0.77, 0.79, 0.89, 1.1], "600 K": [0.92, 0.92, 0.96, 1.1], "900 K": [1.0, 1.0, 1.1, 1.3]}, "seebeck_mass_in_electron_masses": {"300 K": [0.97, 1.0, 1.3, 1.6], "600 K": [1.3, 1.3, 1.4, 1.6], "900 K": [1.4, 1.4, 1.5, 1.5]}, "highest_power_factor_over_relaxation_time_1e10_W_per_m_K2_s": {"300 K": 7.2, "600 K": 22, "900 K": 35}, "doping_at_that_power_factor_per_cm3": {"300 K": 2e+20, "600 K": 5e+20, "900 K": 6e+20}, "seebeck_coefficient_at_that_power_factor_microvolt_per_K": {"300 K": 111, "600 K": 124, "900 K": 152}, "gap_of_these_bands_eV": 1.81}, "structure": {"cell": {"a": 14.217, "b": 6.359, "c": 6.354, "beta": 116.51}, "sites": [["Mg", "4c", 0.1182, 0, 0.3837], ["Cd", "4c", 0.1219, 0.5252, 0.8632], ["Te", "2a", 0, 0.2572, 0], ["Te", "4c", 0.2498, 0.2652, 0.7406], ["Se", "2b", 0, 0.77, 0.5]], "relaxed_in": "r²SCAN+rVV10", "starting_structure": "a calculated one from the Open Quantum Materials Database"}, "ground_state": {"method": "r²SCAN+rVV10", "program": "dft", "energy_above_hull_meV_per_atom": 42, "magnetic_order": "none"}, "notes_on_the_results": {"notes": ["The bands have a gap of 1.81 eV, against a gap of 2.02 eV without spin–orbit coupling.", "Within 0.3 eV of their top, the valence bands have maxima at Γ (one valley) and at Γ (one valley, 0.05 eV lower)."], "on_the_method": {"known_error": "In our only tests with gaps over 1 eV in r²SCAN, on three oxides and TiCoSb, whose gaps reach 2.2 eV, it fell short of all 14 measured coefficients, typically by a third."}}, "run_times": {"this_property": ["r²SCAN single point, 2 runs (8 atoms): 16 s (32 k-points) and 25 s (147 k-points) on 4 vCPUs (Intel Xeon).", "r²SCAN single point with band energies, 2 runs (8 atoms, 32 k-points): 8 s (bands at 5 k-points) and 28 s (bands at 85 k-points) on 4 vCPUs (Intel Xeon 6975P-C).", "r²SCAN+SOC single point with band energies, 2 runs (8 atoms, 32 k-points): 13 s (bands at 6 k-points) and 51 s (bands at 44 k-points) on 16 vCPUs (Intel Xeon).", "r²SCAN+SOC single point with band energies (8 atoms, 32 k-points, bands at 126 k-points): 4 s on one H100 GPU.", "r²SCAN+SOC single point with band energies (8 atoms, 32 k-points, bands at 92 k-points): 2.5 min on 4 vCPUs (Intel Xeon 6975P-C).", "BoltzTraP2, band interpolation and Boltzmann transport (8 atoms, 12 bands, 248 irreducible k-points): 13 s on 4 vCPUs (AMD EPYC).", "BoltzTraP2, band interpolation and search for valleys (8 atoms, 12 bands, 248 irreducible k-points): 16 s on 4 vCPUs (Intel Xeon).", "Together these used 34 vCPU-minutes and 4 s of an H100."]}}